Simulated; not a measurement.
{"formula": "CaAu5In2", "space_group": "Immm", "property": "Mössbauer parameters", "of": {"nucleus": "197Au"}, "method": {"name": "r²SCAN", "program": "dft", "known_error": "Those of linear gold(I) were 11 to 38% too small, and those of square-planar gold(III) up to 1.9 mm/s off, most of all where the measured one is near zero."}, "notes": ["Spin–orbit coupling is left out, which can move the gradients at and beside Au and In. In our tests it moved some heavy elements' by next to nothing, and Bi's in Bi₂Se₃ by over half.", "The line was fitted to shifts from −1.47 to +2.45 mm/s, so one outside that range may be further off."], "values": {"sites": {"Au1": {"isomer_shift_mm_per_s": null, "quadrupole_splitting_mm_per_s": 0.84, "Vzz_1e21_V_per_m2": 7.87, "asymmetry": 0.22, "Vzz_axis": "along b"}, "Au2": {"isomer_shift_mm_per_s": null, "quadrupole_splitting_mm_per_s": -1.13, "Vzz_1e21_V_per_m2": -10.4, "asymmetry": 0.4, "Vzz_axis": "towards a neighbouring In"}}}, "structure": {"cell": {"a": 4.166, "b": 6.61, "c": 12.637}, "sites": [["Ca", "2a", 0, 0, 0], ["Au", "2d", 0.5, 0, 0.5], ["Au", "8l", 0, 0.22, 0.3861], ["In", "4j", 0.5, 0, 0.2699]], "relaxed_in": "r²SCAN", "starting_structure": "a guess, made by putting other elements into a known structure and scaling its cell"}, "ground_state": {"method": "r²SCAN", "program": "dft", "energy_above_hull_meV_per_atom": 58, "magnetic_order": "none"}, "notes_on_the_results": {"notes": ["The parameters are for atoms at rest. Velocities are for the γ ray of 77.3 keV. The splitting has the sign of eQVzz, for the ground level's tabulated quadrupole moment Q of +547 mb (Stone, IAEA, INDC(NDS)-0833, 2021). A site's number counts its element's sites in the structure's order.", "At Au1 the isomer shift comes out as +1.21 mm/s.", "At Au2 the isomer shift comes out as +3.53 mm/s.", "By Löwdin's projections in the DFT code, Au1's d orbitals hold 9.73 electrons, and dxy + dx²−y² − (dxz + dyz)/2 − dz² is −0.02, with z along the axis of Vzz; Au2's d orbitals hold 9.71 electrons, and dxy + dx²−y² − (dxz + dyz)/2 − dz² is +0.02, with z along the axis of Vzz. These counts move charge from anions to cations, so they compare only between sites with like neighbours, and to about 0.03 electron. A positive imbalance makes Vzz more positive, but uneven p orbitals, which aren't counted, often outweigh it.", "The isomer shift is against a source in Pt, from the density at the nucleus by a straight line that is fitted to the measured shifts of 12 sites. It misses those by nearly a fifth of their range, so the shift isn't given as a value."]}, "run_times": {"this_property": ["r²SCAN single point with electric field gradients (8 atoms, 2,560 k-points): 3.1 min on 4 vCPUs (Intel Xeon).", "r²SCAN single point with electric field gradients on a coarser k-mesh as a check (8 atoms, 1,080 k-points): 35 s on 4 vCPUs (Intel Xeon).", "r²SCAN single point (8 atoms, 480 k-points): 23 s on 4 vCPUs (AMD EPYC).", "Together these used 16 vCPU-minutes."]}}